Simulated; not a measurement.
{"formula": "AmV(PO4)2", "space_group": "C2/m", "property": "orbital make-up of the electronic states", "method": {"name": "r²SCAN+U (U = 1 eV on V), with Löwdin's projections of the states", "program": "our DFT code", "known_error": "In our tests on eleven compounds of Cr to Ni, VASP's U, which acts on other orbitals than our DFT code's, gave the d states 1 to 9 points more of the valence edge, in one made the lowest empty state another band's, and moved the d states' centre up by up to 0.4 eV and the anion's p down by up to 0.6 in the five where those were compared, while another choice of orbitals often changes a share by 10 to 60% of itself."}, "notes": ["Our DFT code projects the states on free atoms' orbitals, made orthogonal by Löwdin's method, and our own script averages over energy, so counts and shares are approximate.", "A shell's centre is the mean energy of the middle 80% of its filled states, over all its element's atoms, and its marks are the means around their 10% and 90% points. Its count includes its share of the bonds, so a formally empty shell has one too.", "What a shell has below the lowest energy that is counted, as in the 2s bands of N, O and F, is left out, so its count can be short.", "Energies are from the valence-band top, and states are counted down to −12 eV. A shell may have gaps between its marks, so its centre is a mean and needn't be a level. Weight in a distant band can pull a mark far out, and the centre too.", "The U lowers the filled states of the shell that it acts on and raises the empty ones, so these figures depend on its size.", "In reality the 5f states of Am are much changed by spin–orbit coupling and by correlation, which are left out, so their figures are only a rough guide.", "The shares of the highest filled and the lowest empty state are means over any states that are degenerate with them. Those within 0.3 eV can differ, since a flatter band nearby can outweigh that state.", "The rest of the states lies in shells that aren't named, such as most elements' outer s, or in no orbital, as between the atoms. Most metals' empty p shells aren't projected on, so their neighbours' counts and shares take in part of that weight.", "The d shell of Am is wide enough to take in part of the neighbours' states, so its weight in the filled states can be too high.", "The remaining notes are on the crystal's structure and ground state.", "Nearly all the compounds of Am from which the hull is built are copies of like elements' compounds, so a missing competing phase is likelier than usual.", "A partly filled 5f shell has several states in r²SCAN, and a calculation can end in one that is up to 0.1 eV per atom above the lowest, with another gap and another ranking of the magnetic orders. In our tests against measurement, r²SCAN bound trivalent americium too weakly, by about 0.8 eV for each Am atom, and tetravalent by 0.4. So it can make americium divalent where it really isn't.", "The ground state's moments on americium are the spins alone, without the orbital moments that spin–orbit coupling brings. In trivalent americium, the usual kind, the orbital moment cancels the spin, so americium may really have no moment.", "r²SCAN puts the filled 5f levels of americium too high and the empty ones too low, so the real gap may be much wider than r²SCAN's, as it was by 1.5 to 2 eV in our tests of three dioxides.", "r²SCAN+U can choose the wrong magnetic order, or give one to a crystal that really has none."], "caution": "The crystal's structure or ground state is in some doubt; see the notes after the results.", "values": {"filled_shells": {"Am 6d": {"electrons_per_atom": 1.0, "centre_eV": -5.18, "lower_mark_eV": -8.0, "upper_mark_eV": -2.9}, "Am 5f": {"electrons_per_atom": 6.2, "centre_eV": -0.8, "lower_mark_eV": -2.3, "upper_mark_eV": -0.2}, "V 3d": {"electrons_per_atom": 3.1, "centre_eV": -2.28, "lower_mark_eV": -7.0, "upper_mark_eV": -0.1}, "P 3p": {"electrons_per_atom": 1.0, "centre_eV": -6.73, "lower_mark_eV": -7.6, "upper_mark_eV": -4.3}, "O 2p": {"electrons_per_atom": 5.0, "centre_eV": -4.47, "lower_mark_eV": -7.7, "upper_mark_eV": -2.3}}, "shares_within_0.3_eV_of_the_valence_band_top_percent": {"Am 5f": 44, "V 3d": 38, "O 2p": 16, "P 3p": 1, "the rest": 2}, "shares_within_0.3_eV_of_the_conduction_band_bottom_percent": {"Am 5f": 87, "O 2p": 9, "V 3d": 1, "the rest": 2}, "shares_of_the_highest_filled_state_percent": {"V 3d": 73, "O 2p": 23, "Am 5f": 1, "the rest": 2}, "shares_of_the_lowest_empty_state_percent": {"Am 5f": 88, "O 2p": 8, "V 3d": 1, "the rest": 2}}, "structure": {"cell": {"a": 7.937, "b": 5.226, "c": 7.126, "beta": 94.18}, "sites": [["Am", "2a", 0, 0, 0], ["V", "2c", 0, 0, 0.5], ["P", "4i", 0.3679, 0, 0.7278], ["O", "4i", 0.2395, 0, 0.56], ["O", "4i", 0.2991, 0, 0.9228], ["O", "8j", 0.0214, 0.2556, 0.2831]], "relaxed_in": "r²SCAN+U (U = 1 eV on V)", "starting_structure": "a guess, made by putting other elements into another crystal's structure, with its cell estimated from like compounds, by learned potentials and a fit to DFT's volumes"}, "ground_state": {"method": "r²SCAN+U", "program": "our DFT code", "energy_above_hull_meV_per_atom": 22, "magnetic_order": "antiferromagnetic"}, "notes_on_the_results": {"notes": ["The remaining notes are on the crystal's structure and ground state.", "In its magnetic order, a distortion strains the crystal by up to 0.2%, which is averaged out in the structure that is given.", "The electrons with a U may settle in several states, and this is the lowest that a search found in this cell."]}, "run_times": {"this_property": ["Our DFT code, r²SCAN+U single point with density of states (24 atoms, 96 k-points, 672-point k-mesh for the density of states, spin-polarised): 4.3 min on 16 vCPUs (Intel Xeon)."]}}